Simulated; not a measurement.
{"formula": "BiZnVO5", "space_group": "P2_1/c", "property": "elastic stiffness", "method": {"name": "r²SCAN, from the stresses under strains of about 1% with the atoms relaxed, at 0 K", "program": "dft", "known_error": "In our tests of r²SCAN on semiconductors and insulators without moments, the bulk modulus was typically 6% from the measured one (167 crystals), and the shear modulus 4%, mostly too high (57)."}, "notes": ["The constants are the independent ones, in Voigt's notation, with x along a and y in the plane of a and b.", "The first three moduli are a polycrystal's, as Hill's means of Reuss's and Voigt's bounds, and they give the sound speeds and the Debye temperature. The hydrostatic bulk modulus is a single crystal's, in the limit of zero pressure. The minimum conductivity is Cahill's estimate of what vibrations alone would carry in the same solid fully disordered, at high temperature, and isn't the crystal's.", "An elastically stable crystal can still have unstable vibrations.", "The values leave out spin–orbit coupling.", "The remaining notes are on the crystal's structure and ground state.", "With spin–orbit coupling a gap in r²SCAN is usually too narrow, so it needn't be nearer the real one than the gap without."], "caution": "The crystal's structure or ground state is in some doubt; see the notes after the results.", "values": {"bulk_modulus_GPa": 72.9, "shear_modulus_GPa": 33.9, "young_modulus_GPa": 88.1, "poisson_ratio": 0.3, "elastically_stable": true, "elastic_constants_GPa": {"C11": 116, "C12": 45.9, "C13": 53.2, "C22": 127, "C23": 48.9, "C33": 120, "C44": 32.5, "C55": 43.0, "C66": 27.3, "C15": 5.6, "C25": -8.3, "C35": -12.7, "C46": 3.2}, "density_g_per_cm3": 6.03, "hydrostatic_bulk_modulus_GPa": 72.6, "bulk_modulus_bounds_GPa": [72.6, 73.2], "shear_modulus_bounds_GPa": [33.0, 34.9], "universal_anisotropy_index": 0.3, "bulk_over_shear_modulus": 2.15, "young_moduli_along_x_y_z_GPa": [83.1, 99.9, 84.8], "linear_compressibilities_along_x_y_z_per_TPa": [4.67, 4.52, 4.58], "longitudinal_sound_speed_km_per_s": 4.43, "transverse_sound_speed_km_per_s": 2.37, "mean_sound_speed_km_per_s": 2.65, "debye_temperature_K": 328, "minimum_lattice_thermal_conductivity_W_per_m_K": 0.88}, "structure": {"cell": {"a": 5.266, "b": 11.692, "c": 7.867, "beta": 112.78}, "sites": [["Bi", "4e", 0.0696, 0.0946, 0.1825], ["Zn", "4e", 0.4504, 0.0823, 0.8286], ["V", "4e", 0.1832, 0.6494, 0.9695], ["O", "4e", 0.1589, 0.1729, 0.6358], ["O", "4e", 0.2483, 0.5756, 0.1707], ["O", "4e", 0.2368, 0.0248, 0.9823], ["O", "4e", 0.2936, 0.5692, 0.8252], ["O", "4e", 0.3197, 0.715, 0.51]], "relaxed_in": "r²SCAN", "starting_structure": "a calculated one from the Materials Project"}, "ground_state": {"method": "r²SCAN", "program": "dft", "energy_above_hull_meV_per_atom": 11, "magnetic_order": "none"}, "notes_on_the_results": {"notes": ["The remaining notes are on the crystal's structure and ground state.", "Learned potentials relaxed some other structures of this formula and put them higher, and DFT didn't calculate them, so one may still be lower.", "The ground state's band edges weren't searched for again with spin–orbit coupling, so its gap with that may be too wide.", "Without spin–orbit coupling, a wide gap in r²SCAN of an oxide of Bi is typically within about 10% of the measured edge of absorption."]}, "run_times": {"this_property": ["r²SCAN relaxation in a fixed cell for the elastic constants, 9 runs (32 atoms, 48 k-points): from 99 s to 12 min (both of those: 7 steps) on 4 vCPUs, summing to 31 min."]}}